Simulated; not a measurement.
{"formula": "SrAs2O6", "space_group": "P6_3/mcm", "property": "large polarons", "method": {"name": "r²SCAN, by Fröhlich's model and Feynman's solution of it, from the band masses, the Born charges and the vibrations at Γ", "program": "dft", "known_error": "In our tests on six simple semiconductors and halides, the electrons' coupling lay within 20% of the value that follows from measurements in five (listed by Devreese, arXiv:cond-mat/0004497) and was half of it in CuCl (whose measured phonon we took from memory), and holes, edges of d or f bands and compounds of Pb, Bi or Po weren't tested."}, "notes": ["Spin–orbit coupling is left out. Where an edge is made of the levels of As, other than s levels, it can change that carrier's mass severalfold, and the other values change with the mass.", "Masses are in electron masses, at the polar phonons' energy from each band edge, and α is the Fröhlich coupling. The model leaves out short-range forces, which can trap a carrier whatever its α.", "Here k is in the reciprocal vectors of the cell that is given.", "The remaining notes are on the crystal's structure and ground state.", "The gap in r²SCAN is typically 20 to 30% too narrow, by our tests."], "structure": {"cell": {"a": 4.868, "c": 10.926}, "sites": [["Sr", "2a", 0, 0, 0.25], ["As", "4d", "1/3", "2/3", 0], ["O", "12k", 0.3826, 0, 0.0949]], "relaxed_in": "r²SCAN", "starting_structure": "a calculated one from the Materials Project"}, "values": {"electron_frohlich_coupling": 2.04, "electron_polaron_binding_meV": 138, "electron_polaron_mass_m_e": 0.74, "hole_frohlich_coupling": null, "hole_polaron_binding_meV": null, "hole_polaron_mass_m_e": null, "mean_longitudinal_polar_phonon_meV": 66}, "ground_state": {"method": "r²SCAN", "program": "dft", "energy_above_hull_meV_per_atom": 0, "magnetic_order": "none"}, "notes_on_the_results": {"notes": ["ε∞ is 3.26 and ε₀ is 9.10, and 1/ε∞ − 1/ε₀, as a mean over directions, is 0.196. The longitudinal polar modes that screen most lie between 24 and 95 meV. One mean stands for them only roughly.", "Electrons, at Γ: the conductivity mass is 0.50, and α uses ⟨√m⟩² = 0.49. Summed over the polar modes, α is 2.04, and with a mean phonon of 66 meV the length √(ħ/2mω) is 10.9 Å. The polaron is bound by 138 meV, and its mass is 0.74.", "Holes, at K: the conductivity mass is 5.9, and α uses ⟨√m⟩² = 4.7. Summed over the polar modes, α is 6.17, and with a mean phonon of 68 meV the length √(ħ/2mω) is 3.5 Å. The polaron is bound by 473 meV, and its mass is 100. With the band's anisotropy, the coupling adds to the polaron's mass, to first order, as α = 9.79 would in a round band. By direction and band, the masses run from about 1.4 to 15 or more, so one mass stands for them only roughly. The polaron's binding and mass are unsure, since so strongly coupled a carrier may well trap itself and hop, which a large polaron's model doesn't describe. Many carriers would lie further from the edge than the band was followed, so the conductivity mass and the polaron's mass are rough. None of these numbers for the holes counts as a value, since in some directions their band turns back short of the energy at which its mass is fitted, so that the fitted masses jump from one direction to the next, and since in r²SCAN another valley at a point near k = (0.19, 0.18, 0), or a flat stretch of the band, lies within 0.05 eV of their edge, and the model leaves that out.", "Each band within 0.12 eV of an edge is calculated out to 0.4 Å⁻¹ from it, and interpolated smoothly between the calculated directions. The conductivity mass is from the carriers' mean squared speed in those bands, by Boltzmann's weights. Their kT is set to two fifths of the phonons' energy, so that a parabolic band's current would be carried at that energy.", "For the coupling and the range of masses, a band is taken as a parabola in each direction, which understates α and the polaron's mass where it flattens further out. Where it doesn't reach the phonons' energy, the parabola is fitted where it comes nearest to that, and is rough. In the coupling, a split-off band counts by its Boltzmann factor at 300 K, or is left out if it's over 0.04 eV away and flat in some direction. A polaron's mass is the conductivity mass times the factor that Feynman's whole solution gives for the ellipsoid that best fits its band."]}, "run_times": {"this_property": ["r²SCAN DFPT Γ-point phonons, permittivity and Born charges with their ground state (18 atoms, 75 k-points, further k-points of its own for the field's response): 24 s on 16 vCPUs (Intel Xeon).", "r²SCAN single point with band energies, 4 runs (18 atoms, 75 k-points): from 11 s (bands at 1 k-point) to 16 s (bands at 42 k-points) on 4 vCPUs, summing to 50 s.", "r²SCAN single point with band energies (18 atoms, 75 k-points, bands at 57 k-points): 13 s on 16 vCPUs (AMD EPYC).", "Together these used 13 vCPU-minutes."]}}